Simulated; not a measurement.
{"formula": "Pr2W2O9", "space_group": "P2_1/c", "property": "electric field gradients and quadrupole couplings", "method": {"name": "r²SCAN", "program": "our DFT code", "known_error": "In our tests on 74 crystals, 83 quadrupole couplings of various elements lay typically 10% from the measured ones, and within 25% four times in five, though small ones can be far off."}, "notes": ["The gradients are for atoms at rest. Vzz is the tensor's principal value of largest size. A coupling is the size of eQVzz/h, for the isotope's tabulated quadrupole moment Q (Stone, IAEA, INDC(NDS)-0833, 2021). A site's number counts its element's sites in the structure's order.", "Spin–orbit coupling is left out, which can move the gradients at and beside W. In our tests it moved some heavy elements' by next to nothing, and Bi's in Bi₂Se₃ by over half.", "We haven't compared a gradient at W1 and W2 with measurement, so the known error doesn't cover it.", "Any hyperfine field from the 4f moments of Pr is left out.", "The remaining notes are on the crystal's structure and ground state.", "Pr is calculated as trivalent, with its 4f electrons held in the core, so their moment and levels are left out. Its PAW file is pslibrary's, regenerated with an added f projector that was set by agreement with VASP.", "Pr's filled 4f level can really lie above the anions' bands, and narrow the gap greatly.", "The gap in r²SCAN is usually too narrow, unless a real 4f level lies inside it.", "The ground state's values with spin–orbit coupling are our DFT code's without it, plus the changes that VASP finds in r²SCAN, since our DFT code can't add it with our PAW files that hold 4f electrons in the core."], "caution": "Some of these results are doubtful; see the notes after them.", "values": {"sites": {"Pr1": {"Vzz_1e21_V_per_m2": null}, "Pr2": {"Vzz_1e21_V_per_m2": null}, "W1": {"Vzz_1e21_V_per_m2": 31.0, "asymmetry": 0.71}, "W2": {"Vzz_1e21_V_per_m2": 26.9, "asymmetry": 0.53}, "O1": {"Vzz_1e21_V_per_m2": -1.27, "asymmetry": 0.34, "Vzz_axis": "at 86° to its shortest bond (to W)", "isotope": "17O", "quadrupole_coupling_size_MHz": 0.787, "highest_NQR_line_MHz": 0.231}, "O2": {"Vzz_1e21_V_per_m2": 3.9, "asymmetry": 0.52, "Vzz_axis": "at 31° to its shortest bond (to W)", "isotope": "17O", "quadrupole_coupling_size_MHz": 2.42, "highest_NQR_line_MHz": 0.691}, "O3": {"Vzz_1e21_V_per_m2": 1.56, "asymmetry": 0.62, "Vzz_axis": "at 45° to its shortest bond (to W)", "isotope": "17O", "quadrupole_coupling_size_MHz": 0.963, "highest_NQR_line_MHz": 0.271}, "O4": {"Vzz_1e21_V_per_m2": -3.01, "asymmetry": 0.2, "Vzz_axis": "at 71° to its shortest bond (to W)", "isotope": "17O", "quadrupole_coupling_size_MHz": 1.86, "highest_NQR_line_MHz": 0.555}, "O5": {"Vzz_1e21_V_per_m2": 4.73, "asymmetry": 0.27, "Vzz_axis": "at 24° to its shortest bond (to W)", "isotope": "17O", "quadrupole_coupling_size_MHz": 2.93, "highest_NQR_line_MHz": 0.867}, "O6": {"Vzz_1e21_V_per_m2": -1.77, "asymmetry": 0.58, "Vzz_axis": "at 78° to its shortest bond (to W)", "isotope": "17O", "quadrupole_coupling_size_MHz": 1.1, "highest_NQR_line_MHz": 0.311}, "O7": {"Vzz_1e21_V_per_m2": -1.59, "asymmetry": 0.4, "Vzz_axis": "at 48° to its shortest bond (to W)", "isotope": "17O", "quadrupole_coupling_size_MHz": 0.982, "highest_NQR_line_MHz": 0.286}, "O8": {"Vzz_1e21_V_per_m2": 2.59, "asymmetry": 0.89, "Vzz_axis": "at 42° to its shortest bond (to W)", "isotope": "17O", "quadrupole_coupling_size_MHz": 1.6, "highest_NQR_line_MHz": 0.432}, "O9": {"Vzz_1e21_V_per_m2": -2.09, "asymmetry": 0.28, "Vzz_axis": "at 86° to its shortest bond (to W)", "isotope": "17O", "quadrupole_coupling_size_MHz": 1.3, "highest_NQR_line_MHz": 0.383}}}, "structure": {"cell": {"a": 7.684, "b": 9.951, "c": 9.308, "beta": 107.3}, "sites": [["Pr", "4e", 0.2196, 0.0454, 0.4263], ["Pr", "4e", 0.2722, 0.0531, 0.8462], ["W", "4e", 0.0748, 0.7258, 0.4645], ["W", "4e", 0.4279, 0.7479, 0.2626], ["O", "4e", 0.0075, 0.0975, 0.1749], ["O", "4e", 0.0528, 0.1064, 0.6063], ["O", "4e", 0.0873, 0.2106, 0.9275], ["O", "4e", 0.2386, 0.6354, 0.1417], ["O", "4e", 0.2397, 0.6912, 0.8604], ["O", "4e", 0.2693, 0.6235, 0.5778], ["O", "4e", 0.4023, 0.2193, 0.3372], ["O", "4e", 0.4586, 0.0906, 0.6584], ["O", "4e", 0.4889, 0.122, 0.0957]], "relaxed_in": "r²SCAN", "starting_structure": "a measured one from the Crystallography Open Database"}, "ground_state": {"method": "r²SCAN", "program": "our DFT code", "energy_above_hull_meV_per_atom": 0, "magnetic_order_without_4f_moments": "none"}, "notes_on_the_results": {"notes": ["In 10²¹ V/m², Vzz comes out as +11.4 (asymmetry 0.67) at Pr1 and +11.6 (asymmetry 0.34) at Pr2. That isn't given as a value, since the 4f electrons are frozen as a round shell, which leaves out their own gradient.", "By Löwdin's projections, O2's p orbital along the axis of Vzz holds 1.58 electrons, and the two across it 1.69 each on average; O4's p orbital along the axis of Vzz holds 1.71 electrons, and the two across it 1.63 each on average; O5's p orbital along the axis of Vzz holds 1.59 electrons, and the two across it 1.70 each on average. These counts move charge from anions to cations, so they compare only between sites with like neighbours, and to about 0.03 electron. In our tests an imbalance of under 0.2 electron followed the gradient poorly.", "Where the asymmetry is near 1, Vzz's sign and axis say little."]}, "run_times": {"this_property": ["Our DFT code, r²SCAN single point with electric field gradients (52 atoms, 60 k-points): 33 s on 16 vCPUs (AMD EPYC).", "Our DFT code, r²SCAN single point (52 atoms, 60 k-points): 49 s on 16 vCPUs (AMD EPYC).", "Together these used 22 vCPU-minutes."]}}